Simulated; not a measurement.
{"formula": "RbGe2VCl8", "space_group": "P-1", "property": "relaxed structure and formation energy", "method": {"name": "r²SCAN+U+rVV10 (U = 1 eV on V)", "program": "dft", "known_error": "On oxides and halides with a U in our tests, it missed measured formation enthalpies by 0.03 eV per atom and volumes by 2% on average. Its competing phases and elements may have used any of our builds. Put on one zero, their energies agreed within 0.13 meV per atom in nine of ten, but about one magnetic run in fifty ended in another state."}, "notes": ["A learned potential took the relaxation's first steps, and DFT finished it. No distortion of lower symmetry was looked for, except any that an order of spins or orbitals brings, so the crystal may be unstable against one.", "The hull is built from a list of measured and predicted phases of these elements, in the same method. Most of those were relaxed by a learned potential and then loosely by DFT, which in a few left the potential's cell as it was.", "The energies of the metals with a U, and of O₂, F₂ and Cl₂, each have a shift that is fitted to measured formation enthalpies.", "A label such as Cl1 counts that element's sites, in the structure's order.", "Our list of phases has no other structure of this formula, so none was compared.", "In our tests on five chlorides and bromides, the gap in r²SCAN with a U was up to 1.5 eV too narrow.", "r²SCAN+U+rVV10 can choose the wrong magnetic order, or give one to a crystal that really has none."], "caution": "Some of these results are doubtful; see the notes after them.", "structure": {"cell": {"a": 6.418, "b": 6.749, "c": 8.282, "alpha": 90.98, "beta": 90.2, "gamma": 120.05}, "sites": [["Rb", "1a", 0, 0, 0], ["Ge", "2i", 0.3325, 0.6663, 0.6636], ["V", "1b", 0, 0, 0.5], ["Cl", "2i", 0.0683, 0.7556, 0.3283], ["Cl", "2i", 0.2605, 0.3249, 0.3336], ["Cl", "2i", 0.3313, 0.0706, 0.6655], ["Cl", "2i", 0.335, 0.6758, 0.9358]], "relaxed_in": "r²SCAN+U+rVV10 (U = 1 eV on V)", "before_relaxation": {"source": "a calculated one from the Alexandria database", "space_group": "P-1", "cell": {"a": 6.248, "b": 7.253, "c": 8.702, "alpha": 93.05, "beta": 92.25, "gamma": 112.56}, "sites": [["Rb", "1a", 0, 0, 0], ["Ge", "2i", 0.3148, 0.6702, 0.6611], ["V", "1b", 0, 0, 0.5], ["Cl", "2i", 0.0451, 0.7563, 0.3349], ["Cl", "2i", 0.251, 0.2622, 0.3475], ["Cl", "2i", 0.3293, 0.0211, 0.6671], ["Cl", "2i", 0.3368, 0.6824, 0.9236]]}}, "values": {"formation_energy_eV_per_atom": -1.31, "energy_above_hull_meV_per_atom": 52, "band_gap_eV": 1.12, "gap_is_direct": false, "least_direct_gap_eV": 1.17, "density_g_per_cm3": 3.02, "volume_Å3_per_atom": 25.87, "magnetic_order": "ferromagnetic", "kind_of_order_is_decided_in_this_method": false, "net_moment_μB_per_formula_unit": 2.0, "dimensions_of_bonding": 3, "is_polar": false, "nearest_neighbours_Å": {"Ge–Cl": 2.25, "V–Cl": 2.36, "Rb–Cl": 3.34}, "neighbours": {"Rb": "12 Cl at 3.34 to 4.00 Å", "Ge": "4 Cl (1 at 2.25 and 3 at 2.58 to 2.73 Å) [GeCl₄, with angles of 88 to 125°]", "V": "6 Cl (4 at 2.36 and 2 at 2.44 Å) [VCl₆ octahedron]", "Cl1, Cl2 and Cl3": "1 V at 2.36 to 2.44 Å, 1 Ge at 2.58 to 2.73 Å (V–Cl–Ge 104 to 107°) and 1 Rb at 3.34 to 3.39 Å", "Cl4": "1 Ge at 2.25 Å and 3 Rb (1 at 3.73, 1 at 3.79 and 1 at 4.00 Å)"}, "shortest_distances_of_other_pairs_Å": {"Ge–V": 3.97}, "lowest_mixture_of_other_formulas": [{"formula": "RbGeCl3", "space_group": "P2_1/m", "share_of_atoms": 0.417, "formation_energy_eV_per_atom": -1.498, "structure_is_from": "the Materials Project"}, {"formula": "GeCl4", "space_group": "P2_1/c", "share_of_atoms": 0.312, "formation_energy_eV_per_atom": -1.065, "structure_is_from": "the Materials Project"}, {"formula": "VCl2", "space_group": "P-3m1", "share_of_atoms": 0.25, "formation_energy_eV_per_atom": -1.623, "structure_is_from": "the Materials Project"}, {"formula": "Ge", "share_of_atoms": 0.021}], "energy_above_that_mixture_meV_per_atom": 52}, "notes_on_the_results": {"notes": ["Another state ties with parallel spins, which are shown by convention.", "The lowest orders that were compared lie within 1 meV per magnetic atom of each other, so in this method the crystal would order only below about 10 K, if at all, unless other pairs of spins couple more strongly.", "The crystal's relaxation moved far from the starting structure.", "Through its 4 Cl, Ge shares corners with 3 V. Through its 6 Cl, V shares corners with 6 Ge. That count leaves out Rb.", "The crystal's strongest bonds, judged by their lengths, formed layers before its relaxation, and now form a three-dimensional network. A bond that joins them, Ge–Cl, has shortened from 3.05 to 2.72 Å.", "The formation energy is relative to bcc Rb, diamond Ge, V's fitted energy and Cl₂'s fitted energy.", "The magnetic order is undecided, since the lowest states are too close to rank with confidence.", "The gap depends on the order: in r²SCAN+U+rVV10 and on the same k-points, another state, with opposed spins and no net moment, has a gap that is 0.23 eV wider.", "Occupations of the d shells' natural orbitals, out of 1 for each spin, with U = 1 eV on V: V, majority 0.99 × 2, 0.33, 0.24, 0.16 and minority 0.25, 0.21, 0.10, 0.07, 0.06.", "The electrons with a U may settle in several states, and this is the lowest that a search found in this cell.", "The band gap is indirect, from the zone-boundary point k = (0.5, 0, −0.5) to Γ. Both edges of the gap belong to the majority spin. The least direct gap within one spin lies at the zone-boundary point k = (0.5, 0, −0.5). Here k is in the reciprocal axes of the conventional cell."]}, "run_times": {"relaxation_and_ground_state": ["The learned potential PET-OMat, first guess at the structure, which DFT may not use (12 atoms): 7 s on 4 vCPUs (AMD EPYC).", "r²SCAN+U+rVV10 single point, 18 runs (spin-polarised): from 7 s (12 atoms, 3×3×3 k-mesh, light settings) to 44 s (24 atoms, 32 k-points, light settings) on 16 vCPUs, summing to 5.3 min.", "r²SCAN+U+rVV10 single point, 6 runs (12 atoms, light settings): from 8 s (3×3×3 k-mesh) to 17 s (24 k-points, spin-polarised) on 4 vCPUs (Intel Xeon), summing to 90 s.", "r²SCAN+U+rVV10 search for the lowest filling of the orbitals, 2 runs (12 atoms, spin-polarised, light settings): 54 s (12 k-points) and 3.3 min (8 k-points) on 4 vCPUs (Intel Xeon).", "r²SCAN+U+rVV10 relaxation, 5 runs (spin-polarised): from 16 s (12 atoms, 48 k-points, 2 steps) to 72 s (24 atoms, 72 k-points, 2 steps) on 16 vCPUs (Intel Xeon), summing to 3.5 min.", "r²SCAN+U+rVV10 single point with band energies, 2 runs (12 atoms, 144 k-points, spin-polarised): 17 s (bands at 39 k-points) and 28 s (bands at 125 k-points) on 16 vCPUs.", "Together these used 2.9 vCPU-hours."]}}